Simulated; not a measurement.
{"film": "amorphous In–Ga–Zn oxide (In:Ga:Zn = 1:2:1)", "defect": "one added F", "method": "Plane-wave PAW DFT in our DFT code, at the one k-point (¼, ¼, ¼) and at the film's own fixed lattice. r²SCAN found the structures, with the middle of a smooth cutoff at 330 eV in the searches and then at 540 eV. HSE06, DD-PBE0 and HISS are single points at those structures, at 510 eV. DD-PBE0 has 1/ε∞ = 0.287 of exact exchange, by the film's calculated ε∞, and HISS is a double range-separated hybrid. An even number of electrons was relaxed without spin, and then tested for a lower magnetic state in r²SCAN, but not in the hybrids. \"HSE06, relaxed\" is no single point, but has each structure converged again in HSE06. At each charge DFT relaxed starting structures about the site. Where a first round of those gave a form of the wanted sort, with an even number of electrons, a learned potential proposed more. The lowest form of that sort was taken, which needn't be the lowest in the cell. Where hops were searched, it then settled, step by step, into any lower minimum that it reaches with its charge kept, either over less than 0.2 eV or, if that minimum is no hop away, by a way no higher than its lowest hop. The film wasn't annealed about it. Only the ion F⁻ was searched, between the film's atoms or in the place of an O that it pushes out. The first starts lay within about 3.5 Å of the chosen O, and were followed wherever they relaxed to. A formation energy has the Fermi level at the same method's conduction edge, counts F from ½F₂ at rest, and has Kumagai and Oba's correction for a charge's images. A site that has no such form, as one that traps nothing, has no value. Two sites that lead to one form count once. Each quantity is over the sites that have it in all the methods shown, if there are at least four, and a method that lacks over a fifth of its sites isn't shown. Any groups are by the metals about the defect's anion, or for a level or a filling about the O that was taken out.", "film's_making": "The film is modelled by 8 cubic, periodic and stoichiometric cells of 171 atoms, with no surface and no hydrogen of their own. A learned potential cooled each from a melt, at 10 K/ps from 1,900 to 700 K, at no pressure. r²SCAN relaxed the cells to zero pressure, though a cube keeps a shear stress of about 1 GPa, and aged them: it put a vacancy (neutral, and +2) or a proton at each O, or a hydride beside each metal atom, relaxed, undid that and relaxed again, and kept any form that was over 0.04 eV lower with no O–O or metal–metal bond. A wider search can still find lower ones. A sputtered or ALD film isn't made so, and its structure may differ.", "known_errors": {"levels": "At 30 sites of ten such defects in three compositions, r²SCAN's search was repeated with up to twice the starts and other random shakes. Of their 55 forms, 51 kept their energy within 0.05 eV. The other four differed by 0.3 to 0.5 eV (20 to 35% of r²SCAN's mean gap), two each way, so a search can miss a lower form. In cells four times as large, relaxed again in r²SCAN at the lower cutoff and with no new search, 55 formation energies moved by 0.13 eV, and 39 levels by 0.12 (root mean squares; both about 9% of that gap). Those of charged added O, of two holes and of two trapped electrons moved by up to 0.5. At the same structures, 16 r²SCAN levels differed in VASP by 0.04 eV, and 47 formation energies by 0.08 (root mean squares; 3 and 6% of that gap)."}, "lab_check": {"levels": "No energy or level of this defect in an amorphous film was compared with a measurement, so those and their trends with composition are unchecked. In crystals, the enthalpies of making ZnF₂ and GaF₃ from their metals' oxides and F₂, with O₂ given off, were compared with measured ones, at 298 K and with r²SCAN's harmonic modes. HSE06's were 2.5% off (0.05 eV for each F; a root mean square), within our bar of 0.2 eV, r²SCAN's and DD-PBE0's 3%, and HISS's 6%. HSE06's gap of amorphous InGaZnO₄ is 21% under measured ones, and DD-PBE0's and HISS's are 8 to 9% over."}, "density_g/cm³": 5.66, "sites": "16 in 8 cells, each an O that was chosen at random, apart from its cell's others", "of_which_are_in_a_lower_form_of_their_cell,_to_which_the_defect_led,_and_needn't_be_typical": 2, "of_which_had_their_hops_searched,_and_so_could_settle_lower": 15, "mean_gap_eV": {"r²SCAN": 1.59, "HSE06": 2.73, "DD-PBE0": 3.8, "HISS": 3.68, "HSE06, relaxed": 2.79}, "the formation energy at charge −1, in eV": {"sites": 16, "mean": {"r²SCAN": -3.27, "HSE06": -3.24, "DD-PBE0": -3.75, "HISS": -3.88, "HSE06, relaxed": -3.27}, "standard_deviation": {"r²SCAN": 0.26, "HSE06": 0.26, "DD-PBE0": 0.25, "HISS": 0.23, "HSE06, relaxed": 0.25}, "least": {"r²SCAN": -4.02, "HSE06": -3.97, "DD-PBE0": -4.47, "HISS": -4.55, "HSE06, relaxed": -3.99}, "most": {"r²SCAN": -2.9, "HSE06": -2.93, "DD-PBE0": -3.43, "HISS": -3.56, "HSE06, relaxed": -2.96}, "HSE06's_mean_by_the_metals": {"Ga2": "-3.43 at 3 sites", "InGaZn": "-2.97 at 3 sites"}}}